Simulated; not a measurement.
{"formula": "Ba2SrO3", "space_group": "Immm", "property": "point defect", "of": {"defect": "La on Ba's site"}, "method": {"name": "r²SCAN supercell at one k-point, searched from several starting structures in PBEsol, relaxed in VASP, given its energies by single points in our DFT code, corrected for its size, and set against HSE06's band edges", "program": "VASP 6.6.1 for the supercells' structures, with our DFT code for their energies, our DFT code for the band edges and the permittivity, and pydefect 0.10.1 for the correction", "known_error": "Twenty donors' levels were 0.15 eV from measured ones on average, but the seven deeper than 0.1 eV were 0.4 off and the worst 1.4; formation energies were 0.5 eV off for Schottky and Frenkel pairs, nearly all in halides, and a like calculation of neutral oxygen vacancies was 0.8 eV off. All those tests but the oxygen vacancies' had VASP's energies for the supercells, and not our DFT code's. The cells weren't relaxed again in our DFT code, which would usually change the energies only slightly."}, "notes": ["Charges from +1 to −1 were calculated, in a supercell of 54 atoms whose images lie 11.4 Å apart. There, at one mean-value k-point, away from Γ, VASP relaxed ten defect structures with PBEsol, and then, with r²SCAN, the best at each charge that the defect held. A relaxation stops, often at its first step in the second functional, once it is predicted to gain under 4 meV more in the first or 8 meV in the second, and that gain is counted. One that runs out of steps may have up to 50 meV left. The size correction (after Kumagai and Oba) uses a static permittivity of 35 to 44 by axis.", "The remaining notes are on the crystal's structure and ground state.", "The gap in r²SCAN is typically 20 to 30% too narrow, by our tests."], "caution": "Some of these results are doubtful; see the notes after them.", "values": {"host_band_gap_eV": 3.54, "stable_charges": [1, 0], "further_charges_may_be_stable": true, "transition_levels": [{"charges": "+1/0", "above_valence_band_eV": 3.54, "below_conduction_band_eV": 0.0, "kind": "shallow donor"}], "formation_energy_with_fermi_level_at_valence_band_top_eV": {"+1": -3.28, "0": 0.26}, "formation_energy_with_fermi_level_in_mid_gap_eV": -1.51, "growth_for_these_energies": {"favours_the_defect": "most", "chemical_potentials_from_elements_at_0_K_eV": {"La": -1.06, "Ba": -0.06}, "in_equilibrium_with": ["the phases into which the crystal would decompose, in its place", "solid BaO from the Materials Project", "solid Ba₂O from our own calculations", "solid BaLa₂O₄ from the Materials Project"]}}, "structure": {"cell": {"a": 3.813, "b": 5.417, "c": 11.556}, "sites": [["Ba", "4i", 0, 0, 0.3346], ["Sr", "2a", 0, 0, 0], ["O", "2d", 0.5, 0, 0.5], ["O", "4j", 0.5, 0, 0.154]], "relaxed_in": "r²SCAN", "starting_structure": "a calculated one from the Alexandria database"}, "ground_state": {"method": "r²SCAN", "program": "our DFT code", "energy_above_hull_meV_per_atom": 21, "magnetic_order": "none"}, "notes_on_the_results": {"notes": ["Aligned by the mean electrostatic potential, HSE06's valence-band top lies 0.74 eV below r²SCAN's, and its conduction-band bottom 0.31 eV above r²SCAN's, whose gap is 2.50 eV with the supercell's settings. Unless it is said below, a deep level stays put while those edges move, so its depth changes by that edge's shift.", "The formation energies and levels are from single points in our DFT code with r²SCAN, at the same k-point, on the structures that VASP relaxed: the perfect cell's and the defect's at a charge of +1. The elements' energies are our DFT code's too, as the chemical potentials are. The structures, the spins, the orbitals that decide which states count and the band masses are VASP's. So are r²SCAN's own gap and band edges above.", "The level (+1/0) is shallow: no deeper state of its electron was found by a search that began in PBEsol, and a hydrogen-like model with a calculated band mass of 0.49 free-electron masses binds it by under 0.01 eV.", "At a charge of +1, it has 6 O at 2.50 Å, where Ba had 6 O at 2.70 to 2.83 Å.", "These energies put the crystal 21 meV per atom above its competing phases of other formulas, which is within the functional's error, so it is taken as level with them, which narrows the chemical potentials' range or fixes them.", "Where La has a partly filled d or f shell, its levels are less sure, since r²SCAN misplaces such a shell. At a charge of −1 the extra electrons spread widely from each of the search's usual starting structures that settled in PBEsol, whose conduction band lies too low. So four distorted starting structures were relaxed again at a k-point where that band lies 0.24 eV higher. None gave a settled structure with those electrons localised in the gap. A DX centre isn't ruled out.", "O₂ is taken as no richer than at 1000 K and 1 bar, and all else is at 0 K. With the Fermi level less than 3.28 eV above the valence-band top its energy is below zero, so it would form until it had pushed the Fermi level back.", "Only the nearest neighbours are listed, so longer bonds may be left out. HSE06 often makes so wide a gap too narrow, by a few tenths of an eV or, in the widest, by over 2 eV, so levels may lie further from one edge or both than is given, and one just inside the true gap may be missed. The edges' error also passes into the formation energies of charged states, and of those with a shallow or localised carrier.", "Another form of this crystal is 2 meV per atom lower, so this one may be unstable to a distortion that this supercell can't hold."]}, "run_times": {"this_property": ["Our DFT code, r²SCAN single point, 3 runs: from 7 s (6 atoms, 72 k-points) to 20 s (54 atoms, 1 k-point, charged cell) on 4 vCPUs, summing to 42 s.", "Our DFT code, HSE06 single point (6 atoms, 72 k-points): 13 s on 16 vCPUs (AMD EPYC).", "Our DFT code, r²SCAN single point with band energies (6 atoms, 144 k-points, bands at 4 k-points): 7 s on 4 vCPUs (AMD EPYC).", "Our DFT code, r²SCAN DFPT Γ-point phonons, permittivity and Born charges with their ground state (6 atoms, 128 k-points, further k-points of its own for the field's response): 13 s on 16 vCPUs (AMD EPYC).", "pydefect, finite-size charge corrections, 9 runs: 2 s each on 4 vCPUs (AMD EPYC), summing to 18 s.", "Its runs, timed or not, include those on the perfect crystal, and any on an element, but not those behind its hull of competing phases."]}}